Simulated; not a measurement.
{"formula": "Ti12AuGa3", "space_group": "Pmmm", "property": "Mössbauer parameters", "of": {"nucleus": "197Au"}, "method": {"name": "r²SCAN", "program": "dft", "known_error": "Those of linear gold(I) were 11 to 38% too small, and those of square-planar gold(III) up to 1.9 mm/s off, most of all where the measured one is near zero. These runs use the DFT code's usual PAW data, as the ground state did."}, "notes": ["The hyperfine field rests on the calculated magnetic order, leaves out its orbital and dipolar parts, which can be as large, and isn't given as a value. It has hardly been tested at this nucleus, and may be several times off.", "Spin–orbit coupling is left out, which can move the gradients at and beside Au. In our tests it moved some heavy elements' by next to nothing, and Bi's in Bi₂Se₃ by over half.", "The gradients are those of the magnetic state, whose order, uneven filling of the orbitals or slight distortion can give a site a gradient or an asymmetry that the structure's symmetry forbids.", "The line was fitted to shifts from −1.47 to +2.45 mm/s, so one outside that range may be further off."], "caution": "The crystal's structure or ground state is in some doubt; see the notes after the results.", "values": {"sites": {"Au": {"isomer_shift_mm_per_s": null, "quadrupole_splitting_mm_per_s": -0.17, "Vzz_1e21_V_per_m2": -1.61, "asymmetry": 0.29, "Vzz_axis": "along b", "contact_hyperfine_field_T": null}}}, "structure": {"cell": {"a": 5.061, "b": 5.071, "c": 10.139}, "sites": [["Ti", "2i", 0.2515, 0, 0], ["Ti", "2j", 0.249, 0, 0.5], ["Ti", "2r", 0, 0.5, 0.1246], ["Ti", "2r", 0, 0.5, 0.3754], ["Ti", "4v", 0.5, 0.251, 0.2507], ["Au", "1f", 0.5, 0.5, 0], ["Ga", "1h", 0.5, 0.5, 0.5], ["Ga", "2q", 0, 0, 0.2494]], "relaxed_in": "r²SCAN", "starting_structure": "a calculated one from the Alexandria database"}, "ground_state": {"method": "r²SCAN", "program": "dft", "energy_above_hull_meV_per_atom": 0, "magnetic_order": "antiferromagnetic", "kind_of_order_is_decided_in_this_method": false}, "notes_on_the_results": {"notes": ["The parameters are for atoms at rest. Velocities are for the γ ray of 77.3 keV. The splitting has the sign of eQVzz, for the ground level's tabulated quadrupole moment Q of +547 mb (Stone, IAEA, INDC(NDS)-0833, 2021).", "At Au the isomer shift comes out as +6.02 mm/s.", "At Au, a coarser mesh of k-points changes the quadrupole splitting by 0.02 mm/s.", "At Au the calculation gives a contact hyperfine field of zero.", "By Löwdin's projections in the DFT code, Au's d orbitals hold 9.43 electrons, and dxy + dx²−y² − (dxz + dyz)/2 − dz² is 0.00, with z along the axis of Vzz. These counts move charge from anions to cations, so they compare only between sites with like neighbours, and to about 0.03 electron. A positive imbalance makes Vzz more positive, but uneven p orbitals, which aren't counted, often outweigh it.", "The isomer shift is against a source in Pt, from the density at the nucleus by a straight line that is fitted to the measured shifts of 12 sites. It misses those by nearly a fifth of their range, so the shift isn't given as a value.", "The remaining notes are on the crystal's structure and ground state.", "The magnetic order is undecided, since the lowest states are too close to rank with confidence. DFT often gives a metal weak moments that the real one lacks, so this one's may not be real."]}, "run_times": {"this_property": ["r²SCAN single point with electric field gradients (32 atoms, 192 k-points, spin-polarised): 9.8 min on 16 vCPUs (Intel Xeon).", "r²SCAN single point with electric field gradients on a coarser k-mesh as a check (32 atoms, 108 k-points, spin-polarised): 2.2 min on 16 vCPUs (Intel Xeon).", "r²SCAN single point (32 atoms, 192 k-points, spin-polarised): 5.6 min on 16 vCPUs (AMD EPYC).", "Together these used 4.7 vCPU-hours."]}}